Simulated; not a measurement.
{"formula": "Ba(NH3)2Br2", "space_group": "R-3m", "property": "phonon spectrum", "method": {"name": "harmonic phonons by finite displacements in r²SCAN+rVV10", "program": "The DFT code for the forces and phonopy 4.13 for the interpolation, with our own scripts for the force constants and sums", "known_error": "In our tests of r²SCAN on insulators without moments, the highest optical frequency at Γ, without any longitudinal shift, was typically 1.3% from the measured one (91 crystals) and the entropy at 298 K 1.2% (62), with nine in ten within about 6 and 4%, but one soft polar mode was 30% too low."}, "notes": ["The force constants are from frozen waves at 8 distinct wavevectors, on a superlattice that is at least 17 Å across.", "The LO–TO splitting is from Born charges and ε∞ found by perturbation theory with r²SCAN.", "The optical frequencies at Γ are without the shift of the longitudinal modes.", "The sums over the modes are given whether or not the crystal survives to each temperature, and leave out anharmonicity and thermal expansion.", "An instability between the calculated wavevectors could be missed, as could a weak one to a uniform strain.", "The Debye temperature is that of a Debye spectrum with the same mean frequency, and can lie far from the usual one, which rests on the sound waves.", "The dispersion's lines are in the reciprocal axes of the conventional cell, and run from Γ up to the wave that doubles the primitive cell. A point with * is interpolated, which is least sure for the lowest branches, and can make a real mode imaginary. At ζ = 0 the longitudinal modes have their shift for that direction.", "Wavevectors q are in the reciprocal axes of the conventional cell.", "The remaining notes are on the crystal's structure and ground state.", "The gap in r²SCAN+rVV10 is typically 20 to 30% too narrow, by our tests."], "values": {"has_imaginary_modes": false, "highest_frequency_cm-1": 3494, "optical_frequencies_at_gamma_cm-1": [76, 89, 89, 97, 106, 106, 131, 131, 197, 199, 199, 218, 239, 380, 380, 416, 436, 436, 1175, 1202, 1667, 1667, 1670, 1670, 3382, 3391, 3484, 3484, 3486, 3486], "highest_longitudinal_frequency_at_gamma_cm-1": 3492, "frequencies_at_zone_boundary_cm-1": {"q = (0, 0, 3/2)": [35, 35, 64, 81, 84, 84, 99, 99, 99, 136, 136, 198, 198, 202, 219, 239, 382, 382, 416, 435, 435, 1204, 1208, 1667, 1667, 1671, 1671, 3384, 3392, 3484, 3484, 3486, 3486], "q = (0, 1/2, 1)": [48, 52, 67, 80, 80, 82, 98, 106, 109, 113, 146, 179, 201, 207, 211, 297, 338, 414, 437, 445, 450, 1179, 1191, 1642, 1650, 1691, 1700, 3383, 3386, 3484, 3487, 3488, 3492], "q = (1/2, 0, 1/2)": [49, 54, 59, 67, 78, 90, 105, 108, 116, 116, 148, 174, 202, 204, 213, 298, 336, 413, 439, 441, 452, 1179, 1188, 1642, 1651, 1691, 1699, 3383, 3388, 3484, 3487, 3487, 3493]}, "dispersion_cm-1": {"(ζ, 0, 0)": {"ζ = 0": [0, 0, 0, 76, 89, 97, 105, 106, 106, 131, 152, 197, 199, 199, 218, 239, 380, 408, 416, 436, 436, 1175, 1202, 1667, 1667, 1670, 1672, 3382, 3391, 3484, 3484, 3486, 3492], "ζ = 3/4": [41, 44, 61, 76, 80, 85, 98, 105, 117, 126, 137, 188, 200, 207, 213, 264, 375, 400, 405, 449, 451, 1186, 1198, 1650, 1655, 1685, 1690, 3382, 3390, 3484, 3487, 3487, 3490], "ζ = 3/2": [48, 52, 67, 80, 80, 82, 98, 106, 109, 113, 146, 179, 201, 207, 211, 297, 338, 414, 437, 445, 450, 1179, 1191, 1642, 1650, 1691, 1700, 3383, 3386, 3484, 3487, 3488, 3492]}, "(ζ, ζ, 0)": {"ζ = 0": [0, 0, 0, 76, 89, 97, 105, 106, 106, 131, 152, 197, 199, 199, 218, 239, 380, 408, 416, 436, 436, 1175, 1202, 1667, 1667, 1670, 1672, 3382, 3391, 3484, 3484, 3486, 3492], "ζ = 1/3*": [55, 59, 66, 72, 77, 79, 102, 105, 111, 113, 163, 164, 201, 203, 211, 322, 323, 417, 440, 441, 447, 1184, 1184, 1630, 1674, 1674, 1705, 3384, 3385, 3486, 3486, 3487, 3494], "ζ = 1/2": [48, 52, 67, 80, 80, 82, 98, 106, 109, 113, 146, 179, 201, 207, 211, 297, 338, 414, 437, 445, 450, 1179, 1191, 1642, 1650, 1691, 1700, 3383, 3386, 3484, 3487, 3488, 3492]}, "(0, 0, ζ)": {"ζ = 0": [0, 0, 0, 89, 89, 97, 106, 106, 108, 131, 131, 199, 199, 202, 218, 239, 380, 380, 416, 436, 436, 1202, 1204, 1667, 1667, 1670, 1670, 3385, 3391, 3484, 3484, 3486, 3486], "ζ = 3/4*": [23, 23, 40, 86, 86, 91, 103, 103, 104, 133, 133, 199, 199, 202, 218, 239, 382, 382, 416, 436, 436, 1204, 1205, 1666, 1666, 1671, 1671, 3384, 3391, 3484, 3484, 3487, 3487], "ζ = 3/2": [35, 35, 64, 81, 84, 84, 99, 99, 99, 136, 136, 198, 198, 202, 219, 239, 382, 382, 416, 435, 435, 1204, 1208, 1667, 1667, 1671, 1671, 3384, 3392, 3484, 3484, 3486, 3486]}}, "density_of_states": {"bin_width_cm-1": 200, "percent_of_modes": [37, 15, 11, 0, 0, 6, 0, 0, 12, 0, 0, 0, 0, 0, 0, 0, 6, 12]}, "mean_frequency_cm-1": 1028, "mean_frequency_by_element_cm-1": {"Ba": 77, "N": 484, "H": 1681, "Br": 88}, "debye_temperature_of_the_mean_frequency_K": 1971, "widest_gap_cm-1": 1677, "branch_groups": [{"branches": 15, "range_cm-1": [0, 219], "kinetic_energy_percent": {"Br": 40, "N": 32, "Ba": 20}}, {"branches": 6, "range_cm-1": [239, 453], "kinetic_energy_percent": {"H": 95}}, {"branches": 2, "range_cm-1": [1174, 1208], "kinetic_energy_percent": {"H": 85, "N": 15}}, {"branches": 4, "range_cm-1": [1630, 1705], "kinetic_energy_percent": {"H": 95}}, {"branches": 2, "range_cm-1": [3382, 3392], "kinetic_energy_percent": {"H": 98}}, {"branches": 4, "range_cm-1": [3484, 3494], "kinetic_energy_percent": {"H": 92}}], "zero_point_energy_meV_per_atom": 191.1, "vibrational_free_energy_meV_per_atom": {"50 K": 191, "100 K": 188, "200 K": 175, "298 K": 155, "600 K": 69, "1000 K": -88}, "vibrational_entropy_J_per_K_mol_atoms": {"50 K": 3.2, "100 K": 8.3, "200 K": 16.1, "298 K": 21.7, "600 K": 32.8, "1000 K": 42.1}, "isochoric_heat_capacity_J_per_K_mol_atoms": {"50 K": 5.3, "100 K": 9.4, "200 K": 13.0, "298 K": 14.6, "600 K": 17.2, "1000 K": 19.6}, "isochoric_specific_heat_at_298_K_J_per_g_K": 0.484, "mean_on_site_force_constant_N_per_m": {"Ba": 62, "N": 768, "H": 268, "Br": 40}, "rms_displacement_along_one_axis_at_298_K_Å": {"Ba": 0.13, "N": 0.155, "H": 0.229, "Br": 0.138}, "rms_displacement_along_one_axis_at_0_K_Å": {"Ba": 0.044, "N": 0.081, "H": 0.162, "Br": 0.052}, "rms_displacement_by_axis_at_298_K_Å": {"Ba": {"c": 0.133, "perpendicular to c": 0.128}, "N": {"c": 0.154, "perpendicular to c": 0.155}, "H": {"c": 0.244, "perpendicular to c": 0.221}, "Br": {"c": 0.153, "perpendicular to c": 0.13}}}, "structure": {"cell": {"a": 5.489, "c": 17.933}, "sites": [["Ba", "3a", 0, 0, 0], ["N", "6c", 0, 0, 0.1641], ["H", "18h", 0.0985, 0.9015, 0.1866], ["Br", "6c", 0, 0, 0.3928]], "relaxed_in": "r²SCAN+rVV10", "starting_structure": "a calculated one from the Alexandria database"}, "ground_state": {"method": "r²SCAN+rVV10", "program": "dft", "energy_above_hull_meV_per_atom": 0, "magnetic_order": "none"}, "notes_on_the_results": {"notes": ["The zone's boundary is listed only where a wave doubles the cell. The softest mode there has 56% of its kinetic energy on Ba and 44% on Br, and moves the atoms mostly perpendicular to c. Ba moves furthest."]}, "run_times": {"this_property": ["r²SCAN+rVV10 single point (11 atoms, 128 k-points): 10 s on 4 vCPUs (Intel Xeon).", "r²SCAN+rVV10 single point, 75 runs: from 4 s (22 atoms, 64 k-points) to 33 s (44 atoms, 32 k-points) on 16 vCPUs, summing to 18 min.", "r²SCAN DFPT permittivity and Born charges with their ground state (11 atoms, 108 k-points, further k-points of its own for the field's response): 14 s on 16 vCPUs (Intel Xeon).", "phonopy, phonon spectrum and thermal properties from given force constants (11 atoms): 3 s on 4 vCPUs (AMD EPYC).", "phonopy, phonon density of states from given force constants (11 atoms): 3 s on 4 vCPUs (AMD EPYC).", "phonopy, phonon dispersion from given force constants (11 atoms): 2 s on 4 vCPUs (AMD EPYC).", "Together these used 4.9 vCPU-hours."]}}